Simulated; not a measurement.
{"formula": "RbGdO2", "space_group": "R-3m", "property": "refractive index and optical absorption", "method": {"name": "r²SCAN by independent particles, moved to HSE06's gap, without excitons, local fields, phonons or spin–orbit coupling", "program": "dft", "known_error": "We have no test on magnets, and in our tests on 54 other crystals with direct gaps over 1.2 eV, it missed the refractive index measured below the gap by 3% on average."}, "notes": ["In a magnet one shift for all transitions is crude, and those within an ion's own shell, which colour many such crystals, are missing. r²SCAN misplaces the f levels of Gd, so the transitions from or to them are unreliable.", "The remaining notes are on the crystal's structure and ground state.", "The gap in r²SCAN is typically 20 to 30% too narrow, by our tests.", "r²SCAN can choose the wrong magnetic order, or give one to a crystal that really has none."], "caution": "Some of these results are doubtful; see the notes after them.", "values": {"refractive_index_at_long_wavelengths": 1.86, "electronic_permittivity": 3.47, "refractive_index_at_589_nm": 1.89, "refractive_index_at_589_nm_by_polarisation": {"across c": 1.92, "along c": 1.84}, "birefringence_at_long_wavelengths": 0.072, "birefringence_at_589_nm": 0.078, "abbe_number": 39, "onset_of_direct_absorption_at_1_per_μm_eV": 5.14, "onset_above_band_gap_eV": 0.18, "onset_of_direct_absorption_at_10_per_μm_eV": 5.44, "direct_absorption_at_589_nm_per_μm": 0, "efficiency_of_an_ideal_solar_cell_0.5_μm_thick_by_direct_absorption_percent": 0.0}, "structure": {"cell": {"a": 3.542, "c": 19.568}, "sites": [["Rb", "3a", 0, 0, 0], ["Gd", "3b", 0, 0, 0.5], ["O", "6c", 0, 0, 0.2261]], "relaxed_in": "r²SCAN", "starting_structure": "a measured one from the Crystallography Open Database"}, "ground_state": {"method": "r²SCAN", "program": "dft", "energy_above_hull_meV_per_atom": 0, "magnetic_order": "antiferromagnetic"}, "notes_on_the_results": {"notes": ["Every transition is moved up by 1.13 eV, which makes the least direct gap 5.01 eV, as in HSE06. The band gap in HSE06 is 4.95 eV, and without phonons nothing is absorbed between the two.", "The transition across r²SCAN's least direct gap is weak: its Kane energy 2|p|²/m is 0.42 eV, as a mean over polarisations (0.62 across c and 0.00 along c). The first transition at that point whose mean Kane energy is 1 eV or more lies 2.33 eV higher.", "Some polarisation reaches 1 per μm at 5.05 eV, and at 5.23 eV all of them do, a spread of 0.18 eV. By axis, it is first reached at 5.12 eV across c and 5.16 eV along c.", "Up to 12 eV, the mean ε₂, smoothed, has peaks of 2.8 at 6.7 eV, 3.0 at 7.8 eV and 4.0 at 10.7 eV.", "The order of its spins splits polarisations that the given structure makes alike, so the spread of the onsets is unsure, and the birefringence may owe something to that order.", "The onsets share the error of HSE06's gap. In our tests on crystals other than halides to which it gave 4 to 6 eV, HSE06 missed 14 measured band gaps by 0.4 eV on average, nearly always too narrow, and 28 edges of absorption by as much, either way."]}, "run_times": {"this_property": ["HSE06 single point with band energies (8 atoms, 36 k-points, bands at 4 k-points, spin-polarised): 18 s on 16 vCPUs (AMD EPYC).", "r²SCAN single point with independent-particle optics, 2 runs (8 atoms, 392 k-points, spin-polarised): 28 s (1 k-point for the optics, 40 empty bands) and 4.0 min (53 empty bands) on 16 vCPUs (AMD EPYC).", "Together these used 75 vCPU-minutes."]}}